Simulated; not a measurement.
{"formula": "Zn2OSe", "space_group": "I-42d", "property": "Seebeck coefficient against doping and temperature", "of": {"carriers": "holes"}, "method": {"name": "Boltzmann equation at a constant relaxation time, on r²SCAN's bands with spin–orbit coupling", "program": "The DFT code and BoltzTraP2 26.3.1", "known_error": "In our only tests with gaps over 1 eV in r²SCAN, on three oxides and TiCoSb, whose gaps reach 2.2 eV, it fell short of all 14 measured coefficients, typically by a third."}, "notes": ["BoltzTraP2 interpolated the bands from 148 k-points that symmetry leaves distinct, and misses further points near the edges by about 1 meV.", "Each mass is that of one parabolic band with as many holes and the same conductivity or Seebeck coefficient.", "The values without an axis are for grains of all orientations side by side.", "While one sign of carrier conducts, the coefficient depends on how the relaxation time changes with energy, and not on its length. The second set of values has scattering in proportion to the density of states, which in doped crystals missed measurements by more, nearly always falling short, and sometimes had the wrong sign.", "Doping only moves the Fermi level in the static crystal's bands, which is crude at 10²¹ per cm³. Phonon drag and polarons are left out, and whether the crystal can be so doped or so heated isn't calculated.", "The remaining notes are on the crystal's structure and ground state.", "The gap of an oxide of Zn, Cd, In or tetravalent Sn in r²SCAN is often half the real one."], "caution": "Some of these results are doubtful; see the notes after them.", "values": {"net_doping_per_cm3": [1e+18, 1e+19, 1e+20, 1e+21], "seebeck_coefficient_microvolt_per_K": {"300 K": [649, 452, 260, 102], "600 K": [746, 548, 352, 168], "900 K": [697, 600, 403, 212]}, "seebeck_coefficient_with_scattering_by_density_of_states_microvolt_per_K": {"300 K": [582, 385, 197, 67], "600 K": [687, 492, 296, 124], "900 K": [-644, 421, 353, 170]}, "seebeck_coefficient_by_axis_microvolt_per_K": {"a": {"300 K": [691, 493, 300, 128], "600 K": [778, 580, 382, 189], "900 K": [668, 620, 424, 227]}, "c": {"300 K": [634, 436, 243, 85], "600 K": [727, 529, 333, 152], "900 K": [720, 584, 388, 200]}}, "conductivity_over_relaxation_time_1e18_per_ohm_m_s": {"300 K": [0.016, 0.16, 1.5, 12], "600 K": [0.012, 0.12, 1.2, 11], "900 K": [0.011, 0.11, 1.1, 10]}, "conductivity_over_relaxation_time_by_axis_1e18_per_ohm_m_s": {"a": {"300 K": [0.0065, 0.065, 0.65, 7.2], "600 K": [0.007, 0.07, 0.7, 7.2], "900 K": [0.0076, 0.069, 0.69, 6.8]}, "c": {"300 K": [0.034, 0.34, 3.2, 22], "600 K": [0.023, 0.23, 2.3, 19], "900 K": [0.019, 0.19, 1.8, 17]}}, "undoped_seebeck_coefficient_microvolt_per_K": {"900 K": -524}, "undoped_seebeck_coefficient_with_scattering_by_density_of_states_microvolt_per_K": {"900 K": -561}, "undoped_seebeck_coefficient_by_axis_microvolt_per_K": {"a": {"900 K": -556}, "c": {"900 K": -468}}, "undoped_conductivity_over_relaxation_time_1e18_per_ohm_m_s": {"900 K": 0.012}, "undoped_conductivity_over_relaxation_time_by_axis_1e18_per_ohm_m_s": {"a": {"900 K": 0.011}, "c": {"900 K": 0.013}}, "undoped_carriers_of_each_sign_per_cm3": {"900 K": 6.4e+16}, "fermi_level_below_the_valence_band_top_eV": {"300 K": [-0.13, -0.07, -0.01, 0.08], "600 K": [-0.33, -0.21, -0.09, 0.06], "900 K": [-0.54, -0.36, -0.18, 0.01]}, "conductivity_mass_in_electron_masses": {"300 K": [1.8, 1.8, 1.9, 2.3], "600 K": [2.3, 2.3, 2.3, 2.5], "900 K": [2.6, 2.6, 2.6, 2.8]}, "seebeck_mass_in_electron_masses": {"300 K": [3.3, 3.4, 3.4, 3.7], "600 K": [3.6, 3.6, 3.6, 3.6], "900 K": [3.5, 3.6, 3.6, 3.6]}, "highest_power_factor_over_relaxation_time_1e10_W_per_m_K2_s": {"300 K": 13, "600 K": 31, "900 K": 45}, "doping_at_that_power_factor_per_cm3": {"300 K": 5e+20, "600 K": 1e+21, "900 K": 1e+21}, "seebeck_coefficient_at_that_power_factor_microvolt_per_K": {"300 K": 145, "600 K": 168, "900 K": 212}, "gap_of_these_bands_eV": 1.13}, "structure": {"cell": {"a": 5.092, "c": 10.129}, "sites": [["Zn", "8d", 0.176, 0.25, 0.125], ["O", "4a", 0, 0, 0], ["Se", "4b", 0, 0, 0.5]], "relaxed_in": "r²SCAN", "starting_structure": "a calculated one from the Alexandria database"}, "ground_state": {"method": "r²SCAN", "program": "dft", "energy_above_hull_meV_per_atom": 102, "magnetic_order": "none"}, "notes_on_the_results": {"notes": ["The undoped crystal's own electrons and holes change the coefficient by 10 μV/K or more up to 10¹⁸ per cm³ at 900 K, and the second set's often at heavier doping and lower temperature too. Those values hang on the gap, and on giving electrons and holes the same relaxation time. r²SCAN usually makes a gap too narrow. HSE06 gives these bands a gap of 1.80 eV.", "The bands have a gap of 1.13 eV, against a gap of 1.15 eV without spin–orbit coupling.", "Within 0.3 eV of their top, the valence bands have maxima at Γ (one valley).", "The undoped values hang on the gap, and the coefficient above all on the assumption that electrons and holes have the same relaxation time. At 900 K they hold only for a perfect crystal, since a real one's defects can outnumber so few carriers. At 300 and 600 K the gap is too wide for the sums to give them.", "The highest power factor is sought among the dopings of 10¹⁷ to 10²¹ per cm³ that give the coefficient the carriers' own sign, and leave the Fermi level within 0.5 eV of the gap. At 600 and 900 K it is still rising at one of those limits."]}, "run_times": {"this_property": ["r²SCAN+SOC single point with band energies, 3 runs (8 atoms, 75 k-points): from 10 s (bands at 38 k-points) to 17 s (bands at 91 k-points) on 16 vCPUs (AMD EPYC), summing to 37 s.", "r²SCAN+SOC single point with band energies (8 atoms, 75 k-points, bands at 17 k-points): 19 s on 4 vCPUs (AMD EPYC).", "BoltzTraP2, band interpolation and Boltzmann transport (8 atoms, 10 bands, 148 irreducible k-points): 10 s on 4 vCPUs (AMD EPYC).", "BoltzTraP2, band interpolation and search for valleys (8 atoms, 10 bands, 148 irreducible k-points): 8 s on 4 vCPUs (AMD EPYC).", "Together these used 12 vCPU-minutes."]}}